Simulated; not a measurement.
{"formula": "InGaTeO6", "space_group": "P-31c", "property": "band gap under pressure", "method": {"name": "r²SCAN, from cells of slightly less and more volume with the shape and atoms relaxed, at 0 K", "program": "dft", "known_error": "In our tests of r²SCAN on nine mostly stiff crystals without moments, the gap's dE/d ln V was on average 1.0 eV from the measured one and its dE/dP 7 meV per GPa, though a soft crystal's error per GPa can be many times that."}, "notes": ["The slopes leave out spin–orbit coupling, which can change them.", "The remaining notes are on the crystal's structure and ground state.", "The gap of an oxide of Zn, Cd, In or tetravalent Sn in r²SCAN is often half the real one."], "structure": {"cell": {"a": 5.081, "c": 9.195}, "sites": [["In", "2b", 0, 0, 0], ["Ga", "2c", "1/3", "2/3", 0.25], ["Te", "2d", "2/3", "1/3", 0.25], ["O", "12i", 0.0073, 0.36, 0.6351]], "relaxed_in": "r²SCAN", "starting_structure": "a calculated one from the Alexandria database"}, "values": {"gap_slope_with_pressure_meV_per_GPa": 53.3, "gap_slope_with_log_volume_eV": -9.11, "least_direct_gap_slope_with_log_volume_eV": -9.59, "hydrostatic_bulk_modulus_GPa": 171}, "ground_state": {"method": "r²SCAN", "program": "dft", "energy_above_hull_meV_per_atom": 14, "band_gap_eV": 2.28, "band_gap_with_spin_orbit_eV": 2.29, "magnetic_order": "none"}, "notes_on_the_results": {"notes": ["With 2% less and more volume (steps of 0.02 in ln V), and the shape and atoms relaxed, the pressure changes by +3.58 and −3.25 GPa, which is a bulk modulus of 171 GPa. Each 1% of volume changes a by 0.24% and c by 0.53%.", "The r²SCAN gap changes by +183 meV when squeezed and by −181 meV when stretched, so dE/d ln V is −9.11 eV and dE/dP is 53.3 meV per GPa.", "The least direct gap changes by +193 meV when squeezed and by −191 meV when stretched, so its dE/d ln V is −9.59 eV and its dE/dP is 56.1 meV per GPa."]}, "run_times": {"this_property": ["r²SCAN relaxation in a fixed cell, 5 runs (18 atoms, 256 k-points): from 4 s (1 step) to 13 s (4 steps) on 16 vCPUs (AMD EPYC), summing to 44 s.", "r²SCAN single point with band energies, 3 runs (18 atoms, 48 k-points, bands at 25 k-points): 11 to 12 s each on 4 vCPUs (AMD EPYC), summing to 35 s.", "Together these used 14 vCPU-minutes."]}}